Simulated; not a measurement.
{"material": "amorphous Ga₆₁In₁₅Zn₁₃Si₁₁ oxide", "family": "amorphous oxide semiconductors", "design": {"base": "Ga", "second": "In", "second_percent": 15, "third": "Zn", "third_percent": 13, "fourth": "Si", "fourth_percent": 11}, "nominal_atomic_percent": {"Ga": 24.5, "In": 6.02, "O": 59.84, "Si": 4.42, "Zn": 5.22}, "method": "One cell of this glass, which learned potentials quenched from the melt and DFT then relaxed. One cell's values scatter about the glass's. Springs kept the hot anions from pairing. So fast a quench leaves more disorder than a real glass has, and the composition may really crystallise or unmix. VASP then calculated the cells in r²SCAN+rVV10 at one k-point, without spin. A learned potential proposes how the ions follow a strain or a field, and directions in which it slides are pinned. That can leave one cell's modulus a fifth too high. The moduli are Voigt's averages, an upper bound. Neighbours are counted within 1.32 times the cation's usual distance to its three nearest anions, and their means are over the cations. The mean bond length averages each kind of bond's median. The formation energy is from the elements' crystals and molecules, with no correction. The electrons' responses are plain r²SCAN's. The spectrum is of independent electrons on a finer mesh, with the empty bands raised by HSE06's shift. Tauc's line is fitted where α is 30,000 to 200,000 per cm, and no gap is given where it ends well below the cells' lowest transitions. The index is at 633 nm, from ε∞ in a finite field, with that spectrum's dispersion.", "check_against_measurements": {"summary": "Against measurements on dense films and bulk glasses of oxides and oxynitrides, this method's mean error, and its root-mean-square error in a change, were: density 1% low and 5% (45 cases); Young's modulus 18% low and 21% (29 cases); index 1% high and 3% (34 cases); dielectric constant κ 3% low and 37% (76 cases); Tauc gap 13% low and 23% (31 cases, and 1 with no value). Over amorphous materials of all sorts, they were 1% high and 2% for 50 bond lengths, and 1% high and 13% for 53 coordination numbers. No formation energy or thermal conductivity was compared.", "properties": {"density": {"bar": "met", "least_change_taken_as_resolved": "12%"}, "Young's modulus": {"bar": "missed, with an error in a change of 21% (23% among films), against a bar of 11% and 64% for predicting no change", "least_change_taken_as_resolved": "26%"}, "refractive index": {"bar": "missed, with an error in a change of 4.1% among films, against a bar of 3.5% and 19% for predicting no change", "least_change_taken_as_resolved": "7%"}, "dielectric constant κ": {"bar": "missed, with an error in a change of 37% (45% among films), against a bar of 15% and 90% for predicting no change", "least_change_taken_as_resolved": "57%"}, "mean bond length": {"bar": "missed, with an error in a change of 2.7% among films, against a bar of 2% and 22% for predicting no change", "least_change_taken_as_resolved": "4%"}, "mean coordination number": {"bar": "missed, with an error in a change of 13% (15% among films), against a bar of 10% and 69% for predicting no change", "least_change_taken_as_resolved": "17%"}}}, "atoms_in_the_cell": {"Ga": 24, "In": 6, "O": 58, "Si": 4, "Zn": 5}, "density_g_per_cm3": 5.115, "youngs_modulus_gpa": 85.211, "mean_coordination": 4.436, "mean_bond_length_angstrom": 1.908, "formation_energy_ev_per_atom": -2.027, "static_dielectric_constant": 12.007, "refractive_index": 1.876, "bulk_modulus_gpa": 87.989, "shear_modulus_gpa": 31.828, "electronic_dielectric_constant": 3.41, "hse06_gap_between_levels_at_gamma_ev": 3.316, "failures": [], "structure_from_the_learned_potential": {"cubic_cell_side_angstrom": 10.688, "positions_angstrom": {"Ga": [[1.128, 3.894, 5.493], [5.58, 2.043, 0.731], [8.378, 3.745, 8.931], [3.078, 6.228, 8.471], [4.367, 9.77, 1.61], [10.502, 5.322, 10.513], [0.314, 2.065, 10.13], [2.954, 6.216, 4.515], [6.841, 4.203, 6.251], [9.187, 0.792, 7.772], [5.334, 0.793, 3.908], [8.737, 1.575, 1.638], [3.374, 1.686, 9.007], [1.333, 10.142, 8.513], [2.311, 0.756, 3.061], [8.759, 7.604, 5.248], [5.468, 6.954, 6.164], [5.966, 1.506, 7.84], [6.772, 9.654, 6.947], [0.398, 3.055, 2.359], [4.432, 9.356, 9.031], [9.158, 7.997, 1.045], [7.163, 5.435, 0.935], [1.713, 7.689, 10.456]], "In": [[9.362, 8.133, 8.535], [5.193, 4.223, 3.344], [2.785, 4.191, 0.549], [3.397, 9.514, 5.851], [5.611, 4.666, 8.883], [8.695, 4.502, 3.769]], "O": [[7.974, 2.046, 8.297], [9.185, 6.491, 3.846], [7.288, 1.234, 0.591], [6.415, 10.029, 3.956], [2.985, 7.381, 1.143], [4.842, 6.24, 7.727], [5.179, 9.448, 0.025], [9.992, 6.111, 8.793], [1.664, 2.166, 5.869], [3.911, 7.545, 5.311], [0.867, 0.304, 4.123], [1.543, 5.891, 10.037], [9.959, 7.243, 6.617], [9.229, 3.229, 2.22], [3.951, 5.823, 2.904], [0.216, 4.181, 3.929], [1.693, 6.363, 7.264], [7.096, 7.89, 6.219], [8.348, 8.657, 10.212], [6.699, 0.696, 6.202], [4.873, 9.05, 7.182], [6.227, 10.463, 8.643], [8.891, 9.277, 4.606], [3.662, 4.708, 9.413], [5.57, 3.29, 7.219], [2.877, 4.52, 5.264], [4.856, 8.313, 2.604], [10.508, 1.398, 1.058], [5.154, 2.526, 4.471], [7.086, 4.159, 10.277], [0.064, 0.825, 8.784], [10.606, 4.535, 6.703], [0.309, 7.771, 1.268], [8.932, 6.112, 0.764], [3.622, 0.208, 4.372], [2.935, 10.573, 9.268], [8.033, 3.297, 5.249], [5.072, 2.077, 9.644], [1.494, 10.258, 6.616], [4.923, 0.822, 2.036], [0.565, 8.723, 9.305], [3.982, 1.343, 7.298], [4.664, 3.535, 1.364], [3.147, 7.956, 9.182], [7.015, 4.71, 2.578], [5.567, 6.383, 0.789], [8.103, 9.083, 2.053], [9.946, 1.105, 6.094], [1.51, 7.123, 3.886], [9.989, 3.619, 9.812], [2.529, 10.039, 1.886], [2.119, 2.456, 2.473], [7.598, 4.951, 7.774], [5.965, 5.411, 5.165], [2.078, 2.54, 10.002], [0.811, 4.647, 1.386], [8.613, 9.769, 7.535], [8.439, 0.754, 3.279]], "Si": [[0.124, 5.998, 7.335], [4.442, 6.995, 1.788], [0.801, 0.793, 5.646], [7.947, 9.864, 3.449]], "Zn": [[8.195, 1.408, 5.133], [3.87, 2.77, 5.972], [7.036, 10.081, 10.441], [0.261, 6.078, 2.885], [1.762, 8.433, 2.537]]}}, "structure_relaxed_by_dft": {"cubic_cell_side_angstrom": 10.658, "positions_angstrom": {"Ga": [[1.121, 3.873, 5.489], [5.602, 2.033, 0.735], [8.366, 3.746, 8.895], [3.036, 6.192, 8.466], [4.399, 9.738, 1.634], [10.483, 5.299, 10.48], [0.325, 2.044, 10.118], [2.92, 6.195, 4.485], [6.8, 4.218, 6.237], [9.158, 0.793, 7.755], [5.359, 0.783, 3.961], [8.73, 1.564, 1.633], [3.366, 1.688, 8.993], [1.329, 10.097, 8.489], [2.341, 0.789, 3.048], [8.738, 7.587, 5.207], [5.428, 6.962, 6.157], [5.942, 1.511, 7.826], [6.747, 9.628, 6.898], [0.403, 3.059, 2.356], [4.429, 9.328, 8.999], [9.128, 7.973, 1.042], [7.148, 5.401, 0.943], [1.695, 7.691, 10.42]], "In": [[9.298, 8.086, 8.486], [5.159, 4.215, 3.353], [2.807, 4.163, 0.592], [3.362, 9.477, 5.832], [5.598, 4.682, 8.887], [8.676, 4.491, 3.761]], "O": [[7.934, 2.048, 8.258], [9.146, 6.488, 3.789], [7.303, 1.216, 0.558], [6.402, 9.948, 3.977], [2.982, 7.399, 1.122], [4.812, 6.235, 7.724], [5.176, 9.393, 0.032], [9.947, 6.071, 8.768], [1.669, 2.149, 5.875], [3.876, 7.529, 5.274], [0.864, 0.337, 4.083], [1.546, 5.892, 9.992], [9.92, 7.195, 6.585], [9.195, 3.24, 2.185], [3.895, 5.786, 2.85], [0.208, 4.166, 3.925], [1.678, 6.309, 7.212], [7.091, 7.857, 6.195], [8.296, 8.59, 10.17], [6.649, 0.709, 6.158], [4.867, 9.002, 7.131], [6.202, 10.419, 8.61], [8.912, 9.268, 4.582], [3.648, 4.668, 9.409], [5.534, 3.304, 7.22], [2.874, 4.491, 5.232], [4.874, 8.257, 2.61], [10.517, 1.377, 1.093], [5.161, 2.528, 4.487], [7.078, 4.122, 10.26], [0.065, 0.819, 8.764], [10.549, 4.476, 6.705], [0.313, 7.77, 1.27], [8.92, 6.082, 0.778], [3.622, 0.213, 4.374], [2.924, 10.545, 9.259], [8.019, 3.313, 5.26], [5.072, 2.058, 9.621], [1.47, 10.212, 6.581], [4.966, 0.817, 2.065], [0.518, 8.694, 9.275], [3.969, 1.32, 7.277], [4.683, 3.517, 1.373], [3.107, 7.958, 9.114], [6.984, 4.701, 2.596], [5.544, 6.345, 0.753], [8.089, 9.092, 2.032], [9.915, 1.111, 6.074], [1.48, 7.125, 3.872], [9.972, 3.59, 9.79], [2.553, 10.032, 1.88], [2.154, 2.5, 2.462], [7.567, 4.973, 7.764], [5.916, 5.415, 5.143], [2.081, 2.539, 10.003], [0.825, 4.652, 1.385], [8.588, 9.743, 7.496], [8.373, 0.778, 3.282]], "Si": [[0.105, 5.952, 7.31], [4.426, 6.969, 1.761], [0.794, 0.788, 5.621], [7.931, 9.841, 3.447]], "Zn": [[8.172, 1.43, 5.133], [3.86, 2.768, 5.974], [7.022, 10.036, 10.413], [0.252, 6.091, 2.827], [1.761, 8.442, 2.537]]}}, "run_times": ["melt and quench on the learned potential PET-MAD-S 1.6, 6 runs (97 to 100 atoms): 4,622 to 6,123 s each on 4 vCPUs (Intel Xeon).", "r²SCAN+rVV10 relaxation in VASP, 6 runs (97 to 100 atoms): 640 to 5,437 s each on 16 vCPUs (AMD EPYC, Intel Xeon).", "r²SCAN response to a field in VASP, 4 runs (97 to 100 atoms): 1,089 to 3,133 s each on 16 vCPUs (AMD EPYC, Intel Xeon).", "r²SCAN+rVV10 force constants in VASP, 4 runs (97 to 100 atoms): 1,459 to 1,873 s each on 16 vCPUs (Intel Xeon).", "r²SCAN+rVV10 elastic constants in VASP, 6 runs (97 to 100 atoms): 1,995 to 3,539 s each on 16 vCPUs (AMD EPYC).", "HSE06 levels in VASP, 4 runs (97 to 100 atoms): 216 to 340 s each on 16 vCPUs (Intel Xeon).", "r²SCAN optical spectrum in VASP, 4 runs (97 to 100 atoms): 1,115 to 1,347 s each on 16 vCPUs (Intel Xeon)."]}